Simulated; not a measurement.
{"formula": "HfZr3Co2", "space_group": "Fmm2", "property": "electric field gradients and quadrupole couplings", "method": {"name": "r²SCAN", "program": "dft", "known_error": "In our tests on 74 crystals, none a known magnet or with a U, 83 quadrupole couplings lay typically 10% from the measured ones, but small ones can be far off, and in four salts with nearly degenerate d orbitals Fe's Mössbauer splittings were mostly 1.6 to 3 times too large."}, "notes": ["The gradients are for atoms at rest. Vzz is the tensor's principal value of largest size. A coupling is the size of eQVzz/h, for the isotope's tabulated quadrupole moment Q (Stone, IAEA, INDC(NDS)-0833, 2021). A site's number counts its element's sites in the structure's order.", "Spin–orbit coupling is left out, which can move the gradients at and beside Hf. In our tests it moved some heavy elements' by next to nothing, and Bi's in Bi₂Se₃ by over half.", "The gradients are those of the magnetic state, whose order, uneven filling of the orbitals or slight distortion can give a site a gradient or an asymmetry that the structure's symmetry forbids. Where it makes a site's atoms differ, the largest is given. An NQR line leaves out the hyperfine field of that order, which would split it.", "The remaining notes are on the crystal's structure and ground state.", "r²SCAN puts the magnetic metals Cr, Fe and Co too low in energy beside many of their compounds, so one that has been made can seem unstable, most of all where that element is among its competing phases.", "r²SCAN can give a metal moments that are too large, or that the real one lacks, and can choose the wrong order."], "caution": "Some of these results are doubtful; see the notes after them.", "values": {"sites": {"Hf": {"Vzz_1e21_V_per_m2": 18.9, "asymmetry": 0.98, "isotope": "177Hf", "quadrupole_coupling_size_MHz": 1542, "highest_NQR_line_MHz": 296}, "Zr1": {"Vzz_1e21_V_per_m2": 7.9, "asymmetry": 0.72, "isotope": "91Zr", "quadrupole_coupling_size_MHz": 33.6, "highest_NQR_line_MHz": 9.31}, "Zr2": {"Vzz_1e21_V_per_m2": 9.27, "asymmetry": 0.81, "isotope": "91Zr", "quadrupole_coupling_size_MHz": 39.4, "highest_NQR_line_MHz": 10.8}, "Co": {"Vzz_1e21_V_per_m2": -2.23, "asymmetry": 0.04, "Vzz_axis": "along a (towards a neighbouring Co)", "isotope": "59Co", "quadrupole_coupling_size_MHz": 22.6, "highest_NQR_line_MHz": 4.85}}}, "structure": {"cell": {"a": 5.582, "b": 8.859, "c": 8.953}, "sites": [["Hf", "4a", 0, 0, 0], ["Zr", "4a", 0, 0, 0.3515], ["Zr", "8c", 0, 0.1751, 0.676], ["Co", "8b", 0.25, 0.25, 0.4272]], "relaxed_in": "r²SCAN", "starting_structure": "a calculated one from the Open Quantum Materials Database"}, "ground_state": {"method": "r²SCAN", "program": "dft", "energy_above_hull_meV_per_atom": 68, "magnetic_order": "antiferromagnetic"}, "notes_on_the_results": {"notes": ["Among the atoms of Co, Vzz lies along 2 different directions.", "By Löwdin's projections, Co's d orbitals hold 7.87 electrons, and dxy + dx²−y² − (dxz + dyz)/2 − dz² is +0.01, with z along the axis of Vzz. These counts move charge from anions to cations, so they compare only between sites with like neighbours, and to about 0.03 electron. A positive imbalance makes Vzz more positive, but uneven p orbitals, which aren't counted, often outweigh it.", "At Hf, Zr1 and Zr2, a coarser mesh of k-points may change the gradient by up to a quarter, or by 0.04 × 10²¹ V/m² where it is small.", "Where the asymmetry is near 1, Vzz's sign and axis say little."]}, "run_times": {"this_property": ["r²SCAN single point with electric field gradients, 2 runs (12 atoms, spin-polarised): 57 s (384 k-points) and 2.1 min (864 k-points) on 16 vCPUs (AMD EPYC).", "r²SCAN single point (12 atoms, 384 k-points, spin-polarised): 48 s on 16 vCPUs (AMD EPYC).", "Together these used 61 vCPU-minutes."]}}